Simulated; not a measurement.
{"formula": "CaV(CO3)2", "space_group": "R-3", "property": "relaxed structure and formation energy", "method": {"name": "r²SCAN+U (U = 1 eV on V)", "program": "dft", "known_error": "On oxides and halides with a U in our tests, it missed measured formation enthalpies by 0.03 eV per atom and volumes by 1% on average. Its competing phases and elements may have used any of our builds. Put on one zero, their energies agreed within 0.13 meV per atom in nine of ten, but about one magnetic run in fifty ended in another state."}, "notes": ["A learned potential took the relaxation's first steps, and DFT finished it. No distortion of lower symmetry was looked for, except any that an order of spins or orbitals brings, so the crystal may be unstable against one.", "The hull is built from a list of measured and predicted phases of these elements, in the same method. Most of those were relaxed by a learned potential and then loosely by DFT, which in a few left the potential's cell as it was.", "The energies of the metals with a U, and of O₂, F₂ and Cl₂, each have a shift that is fitted to measured formation enthalpies.", "Our list of phases has no other structure of this formula, so none was compared.", "In our tests on oxides, the gap in r²SCAN with a U missed measured ones by 0.5 eV on average, and was about as often too wide as too narrow.", "r²SCAN+U can choose the wrong magnetic order, or give one to a crystal that really has none."], "caution": "Some of these results are doubtful; see the notes after them.", "values": {"formation_energy_eV_per_atom": -2.211, "energy_above_hull_meV_per_atom": 15, "band_gap_eV": 2.71, "gap_is_direct": false, "least_direct_gap_eV": 2.76, "density_g_per_cm3": 3.19, "volume_Å3_per_atom": 10.98, "magnetic_order": "ferromagnetic", "kind_of_order_is_decided_in_this_method": false, "net_moment_μB_per_formula_unit": 3.0, "dimensions_of_bonding": 3, "is_polar": false, "nearest_neighbours_Å": {"C–O": 1.29, "V–O": 2.15, "Ca–O": 2.37}, "neighbours": {"Ca": "6 O at 2.37 Å [CaO₆ octahedron]", "V": "6 O at 2.15 Å [VO₆ octahedron]", "C": "3 O at 1.29 Å", "O": "1 C at 1.29 Å, 1 V at 2.15 Å and 1 Ca at 2.37 Å"}, "shortest_distances_of_other_pairs_Å": {"Ca–V": 3.88}, "lowest_mixture_of_other_formulas": [{"formula": "CaCO3", "space_group": "R-3c", "share_of_atoms": 0.5, "formation_energy_eV_per_atom": -2.522, "structure_is_from": "the Materials Project"}, {"formula": "V3O5", "space_group": "P-1", "share_of_atoms": 0.267, "formation_energy_eV_per_atom": -2.519, "structure_is_from": "the Materials Project"}, {"formula": "CO2", "space_group": "Pa-3", "share_of_atoms": 0.2, "formation_energy_eV_per_atom": -1.463, "structure_is_from": "the Materials Project"}, {"formula": "C", "share_of_atoms": 0.033}], "energy_above_that_mixture_meV_per_atom": 15}, "structure": {"cell": {"a": 4.872, "c": 16.019}, "sites": [["Ca", "3a", 0, 0, 0], ["V", "3b", 0, 0, 0.5], ["C", "6c", 0, 0, 0.2438], ["O", "18f", 0.0224, 0.2744, 0.2447]], "relaxed_in": "r²SCAN+U (U = 1 eV on V)", "before_relaxation": {"source": "a calculated one from the Open Quantum Materials Database", "space_group": "R-3", "cell": {"a": 4.879, "c": 15.62}, "sites": [["Ca", "3a", 0, 0, 0], ["V", "3b", 0, 0, 0.5], ["C", "6c", 0, 0, 0.2452], ["O", "18f", 0.0204, 0.2746, 0.2461]]}}, "notes_on_the_results": {"notes": ["Another state ties with parallel spins, which are shown by convention.", "The lowest orders that were compared lie within 1 meV per magnetic atom of each other, so in this method the crystal would order only below about 10 K, if at all, unless other pairs of spins couple more strongly.", "Through its 6 O, Ca shares corners with 6 V and 6 C. Through its 6 O, V shares corners with 6 Ca and 6 C. Through its 3 O, C shares corners with 3 Ca and 3 V.", "The formation energy is relative to fcc Ca, V's fitted energy, graphite and O₂'s fitted energy.", "The magnetic order is undecided, since the lowest states are too close to rank with confidence.", "The gap depends on the order: in r²SCAN+U and on the same k-points, another state, with opposed spins and no net moment, has a gap that is 0.08 eV wider.", "Occupations of the d shells' natural orbitals, out of 1 for each spin, with U = 1 eV on V: V, majority 0.99 × 2, 0.98, 0.13 × 2 and minority 0.11 × 2, 0.03 × 3.", "The band gap is indirect, from the zone-boundary point k = (0.5, 0, 0.5) to a point near k = (0.02, 0.39, 0.67). Both edges of the gap belong to the majority spin. The least direct gap within one spin lies at the zone-boundary point k = (0, 0.5, 1). Here k is in the reciprocal axes of the conventional cell."]}, "run_times": {"relaxation_and_ground_state": ["The learned potential PET-OMat, first guess at the structure, which DFT may not use (10 atoms): 8 s on 4 vCPUs (AMD EPYC).", "r²SCAN+U single point, 6 runs: from 7 s (10 atoms, 98 k-points, light settings) to 8 s (10 atoms, 128 k-points, spin-polarised, light settings) on 4 vCPUs (AMD EPYC), summing to 45 s.", "r²SCAN+U single point, 5 runs (spin-polarised): from 6 s (20 atoms, 54 k-points, light settings) to 11 s (20 atoms, 256 k-points) on 16 vCPUs (AMD EPYC), summing to 41 s.", "r²SCAN+U relaxation (10 atoms, 98 k-points, spin-polarised, 5 steps): 7 s on 16 vCPUs (AMD EPYC).", "r²SCAN+U single point with band energies, 3 runs (10 atoms, 8×8×8 k-mesh, spin-polarised): from 10 s (bands at 19 k-points) to 15 s (bands at 138 k-points) on 16 vCPUs (AMD EPYC), summing to 36 s.", "Together these used 26 vCPU-minutes."]}}